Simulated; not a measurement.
{"formula": "Au10Zn6Ga", "space_group": "P-31m", "property": "Mössbauer parameters", "of": {"nucleus": "197Au"}, "method": {"name": "r²SCAN", "program": "dft", "known_error": "Those of linear gold(I) were 11 to 38% too small, and those of square-planar gold(III) up to 1.9 mm/s off, most of all where the measured one is near zero."}, "notes": ["Spin–orbit coupling is left out, which can move the gradients at and beside Au. In our tests it moved some heavy elements' by next to nothing, and Bi's in Bi₂Se₃ by over half."], "caution": "Some of these results are doubtful; see the notes after them.", "values": {"sites": {"Au1": {"isomer_shift_mm_per_s": null, "quadrupole_splitting_mm_per_s": -1.88, "Vzz_1e21_V_per_m2": -17.8, "asymmetry": 0, "Vzz_axis": "along c (towards a neighbouring Au)"}, "Au2": {"isomer_shift_mm_per_s": null, "quadrupole_splitting_mm_per_s": -1.51, "Vzz_1e21_V_per_m2": -14.2, "asymmetry": 0, "Vzz_axis": "along c (towards a neighbouring Au)"}, "Au3": {"isomer_shift_mm_per_s": null, "quadrupole_splitting_mm_per_s": -0.6, "Vzz_1e21_V_per_m2": -5.34, "asymmetry": 0.6, "Vzz_axis": "at right angles to c"}}}, "structure": {"cell": {"a": 7.684, "c": 5.472}, "sites": [["Au", "2c", "1/3", "2/3", 0], ["Au", "2d", "1/3", "2/3", 0.5], ["Au", "6k", 0.2737, 0, 0.3007], ["Zn", "6k", 0.3768, 0, 0.7876], ["Ga", "1a", 0, 0, 0]], "relaxed_in": "r²SCAN", "starting_structure": "a calculated one from the Alexandria database"}, "ground_state": {"method": "r²SCAN", "program": "dft", "energy_above_hull_meV_per_atom": 44, "magnetic_order": "none"}, "notes_on_the_results": {"notes": ["The parameters are for atoms at rest. Velocities are for the γ ray of 77.3 keV. The splitting has the sign of eQVzz, for the ground level's tabulated quadrupole moment Q of +547 mb (Stone, IAEA, INDC(NDS)-0833, 2021). A site's number counts its element's sites in the structure's order.", "At Au1 the isomer shift comes out as +1.84 mm/s.", "At Au2 the isomer shift comes out as −0.15 mm/s.", "At Au3 the isomer shift comes out as +1.78 mm/s.", "At Au3, a coarser mesh of k-points changes the quadrupole splitting by 0.03 mm/s.", "By Löwdin's projections in the DFT code, Au1's d orbitals hold 9.77 electrons, and dxy + dx²−y² − (dxz + dyz)/2 − dz² is +0.02, with z along the axis of Vzz; Au2's d orbitals hold 9.78 electrons, and dxy + dx²−y² − (dxz + dyz)/2 − dz² is +0.03, with z along the axis of Vzz; Au3's d orbitals hold 9.77 electrons, and dxy + dx²−y² − (dxz + dyz)/2 − dz² is +0.01, with z along the axis of Vzz. These counts move charge from anions to cations, so they compare only between sites with like neighbours, and to about 0.03 electron. A positive imbalance makes Vzz more positive, but uneven p orbitals, which aren't counted, often outweigh it.", "The isomer shift is against a source in Pt, from the density at the nucleus by a straight line that is fitted to the measured shifts of 12 sites. It misses those by nearly a fifth of their range, so the shift isn't given as a value."]}, "run_times": {"this_property": ["r²SCAN single point with electric field gradients (17 atoms, 768 k-points): 2.9 min on 4 vCPUs (Intel Xeon).", "r²SCAN single point with electric field gradients on a coarser k-mesh as a check (17 atoms, 324 k-points): 31 s on 4 vCPUs (Intel Xeon).", "r²SCAN single point (17 atoms, 324 k-points): 22 s on 16 vCPUs (Intel Xeon).", "Together these used 19 vCPU-minutes."]}}